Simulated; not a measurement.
{"formula": "Cs2CdCl4", "space_group": "I4/mmm", "property": "lattice thermal conductivity", "of": {"temperature_K": 300}, "method": {"name": "the phonons' Boltzmann equation with three-phonon, four-phonon and isotope scattering, and wave-like tunnelling between branches, on forces from r²SCAN+rVV10", "program": "The DFT code, phono3py 4.13 and FourPhonon 1.3, with our own scripts for the force constants", "known_error": "In our tests near 300 K, some in PBEsol, crystals that were too anharmonic for this method or had imaginary modes came out at 0.3 to 4 times the measured value."}, "notes": ["An element's sites are numbered in the order in which the structure lists them.", "Wavevectors q are in the reciprocal axes of the conventional cell.", "The remaining notes are on the crystal's structure and ground state.", "The gap of a halide in r²SCAN+rVV10 is typically 25 to 35% too narrow, by our tests."], "caution": "Some of these results are doubtful; see the notes after them.", "values": {"conductivity_W_per_m_K": null}, "structure": {"cell": {"a": 5.232, "c": 16.853}, "sites": [["Cs", "4e", 0, 0, 0.358], ["Cd", "2a", 0, 0, 0], ["Cl", "4c", 0, 0.5, 0], ["Cl", "4e", 0, 0, 0.1545]], "relaxed_in": "r²SCAN+rVV10", "starting_structure": "a measured one from the Crystallography Open Database"}, "ground_state": {"method": "r²SCAN+rVV10", "program": "dft", "energy_above_hull_meV_per_atom": 0, "magnetic_order": "none"}, "notes_on_the_results": {"notes": ["The conductivity isn't settled, since in displacements as large as thermal motion's at 300 K the cubic forces are 31.4% of the harmonic ones, and we trust force constants of the lattice at rest only up to 30%. The fitted force constants give no imaginary phonon.", "Its phonons' widths are on average 9.7% of their frequencies, where we trust this perturbation theory only up to 8%. The solution itself came to 0.71 W/(m K), as a mean over directions. That and the figures below may be far off, and count as no values. In our tests, crystals that were too anharmonic mostly came out at 0.4 to 0.9 times their measured conductivities, but CuI at 4 times. The force constants were fitted to the forces in 98 randomly displaced supercells, with Born charges found by perturbation theory with r²SCAN.", "By direction, the solution came to 0.79 W/(m K) in the plane of a and b, and 0.55 along c.", "The heat capacity is 1.22 MJ/(m³ K). In displacements as large as classical thermal motion's, the cubic forces are 31% of the harmonic ones. The strongest bonds set that figure, which says little of a loosely held atom. Over all the modes, most of which carry little heat, the phonons' widths are on average 9.7% of their frequencies. Four-phonon collisions make 15% of the scattering of those that carry the heat.", "Half of the heat is carried by phonons below 28 cm⁻¹, and nine tenths below 135, in a spectrum that reaches 285. Half is carried by free paths of over 7.8 nm, in modes that hold 1.4% of the heat capacity. Half is carried by phonons that are faster than 1.7 km/s, and half by those that live longer than 4.0 ps. These medians follow whichever modes still carry the heat, so more scattering can raise them.", "By frequency, in steps of 25 cm⁻¹ from zero, the shares of the heat are 46, 20, 11, 4, 7, 2, 1, 2 and 2%, with 5% above 225. By branch, counted from the lowest at each wavevector, the first 6 carry 25, 22, 20, 1, 2 and 3%, and the other 15 together 29%.", "These are the 8 modes with the largest shares of the heat on this mesh of 1,690 wavevectors, each with its number of equivalent wavevectors, its frequency, speed and lifetime, and their joint share: branch 3 at q = (1/13, 0, 1/5), ×8, 18 cm⁻¹, 2.8 km/s, 22 ps, 4.2%; branch 3 at q = (1/13, 0, 0), ×4, 16 cm⁻¹, 3.1 km/s, 22 ps, 3.3%; branch 3 at q = (0, 0, 1/5), ×2, 14 cm⁻¹, 3.5 km/s, 37 ps, 2.4%; branch 2 at q = (1/13, 0, 1/5), ×8, 12 cm⁻¹, 2.1 km/s, 21 ps, 2.2%; branch 1 at q = (1/13, 0, 0), ×4, 4 cm⁻¹, 1.0 km/s, 130 ps, 1.9%; branch 1 at q = (1/13, 1/13, 1/5), ×8, 13 cm⁻¹, 2.4 km/s, 14 ps, 1.7%; branch 2 at q = (1/13, 0, 2/5), ×8, 16 cm⁻¹, 2.4 km/s, 16 ps, 1.6%; branch 2 at q = (1/13, 0, 3/5), ×8, 18 cm⁻¹, 2.4 km/s, 14 ps, 1.4%. The modes nearest Γ also stand for the longer waves that the mesh misses, so their shares, and those of the lowest frequencies, depend on the mesh.", "It would be 15% higher without four-phonon scattering, the same with one isotope of each element, and 1% lower by relaxation times, which treat every collision as resisting the flow. Tunnelling between modes gives 19% of it, or 0.13 W/(m K), which is left out of the shares of the heat above. Our own correction for the longest sound waves, which phono3py's mesh samples poorly, gives 8% of the conductivity. In grains of 100 nm, whose walls scatter every phonon, it is 0.61 W/(m K), or 86% as much. Of the heat in those grains, tunnelling aside, half is carried below 33 cm⁻¹ and nine tenths below 182, and the lowest three branches carry 59%. With the bulk crystal's tunnelling, the conductivity within such a grain is 0.70 W/(m K) along a, 0.70 along b and 0.43 along c. Tunnelling isn't calculated again for the mean values without four-phonon scattering, with one isotope of each element and in grains, but is held at 0.13 W/(m K).", "By the fitted force constants, the lowest optical mode at Γ is 45 cm⁻¹, moving the atoms mostly perpendicular to c, with 96% of its kinetic energy on Cs; and the lowest mode of the waves that double the cell, at the zone-boundary point q = (0, 0, 1), is 12 cm⁻¹, moving the atoms mostly perpendicular to c, with 49% of its kinetic energy on Cs, 28% on Cl (14% on Cl1 and 14% on Cl2) and 23% on Cd. Under 40 cm⁻¹ the fit can be off by tens of cm⁻¹, and can hide a weak instability.", "At 300 K its phonons are strongly damped. Heat then also shifts their frequencies, which is left out, and can change the value by a third or more.", "In its harmonic spectrum, by frozen waves, a mode at Γ or on the zone's boundary is too soft, beside the calculation's noise, to be sure of its frequency or that it's real.", "The remaining notes are on the crystal's structure and ground state.", "Learned potentials relaxed some other structures of this formula and put them higher, and DFT didn't calculate them, so one may still be lower."]}, "run_times": {"this_property": ["Drawing of randomly displaced supercells: 1 s on 4 vCPUs (AMD EPYC).", "r²SCAN+rVV10 single point, 88 runs: from 8 s (21 atoms, 4 k-points) to 19 s (35 atoms, 4 k-points) on 4 vCPUs (AMD EPYC), summing to 21 min.", "r²SCAN+rVV10 single point, 14 runs: from 8 s (35 atoms, 6 k-points) to 13 s (35 atoms, 2×2×2 k-mesh) on 16 vCPUs (AMD EPYC), summing to 2.3 min.", "r²SCAN DFPT permittivity and Born charges with their ground state (7 atoms, 36 k-points, further k-points of its own for the field's response): 17 s on 4 vCPUs (AMD EPYC).", "phono3py and FourPhonon, phonon Boltzmann transport with three-phonon scattering and randomly sampled four-phonon processes, after a fit of force constants to given forces (7 atoms, 1,690 three-phonon q-points): 4.3 min on 16 vCPUs (Intel Xeon).", "Together these used 3.2 vCPU-hours."]}}